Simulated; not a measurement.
{"formula": "Sc3MnNi8", "space_group": "R3m", "property": "magnetic ground state among collinear orders", "method": {"name": "r²SCAN", "program": "dft", "known_error": "On metals of V to Ni other than oxides and halides in our tests, it told rightly whether a magnet has a net moment or is an antiferromagnet in 82 of 96, made strong magnets' net moments 14% too large on average, and gave moments to 13 of 22 that have no magnetic order. Its competing phases and elements may have used any of our builds. Put on one zero, their energies agreed within 0.13 meV per atom in nine of ten, but about one magnetic run in fifty ended in another state."}, "notes": ["The moments are spins alone, and a site's is that within a sphere whose radius is about 0.4 of its atom's shortest bond.", "A label such as Sc1 counts that element's sites, in the structure's order.", "Moments that are too large can reverse the polarisation's sign, as they do in iron.", "In our tests r²SCAN made most magnetic metals' net moments too large, a few by over half. A weak moment can be several times too large, and even a large one may not be real."], "caution": "Some of these results are doubtful; see the notes after them.", "structure": {"cell": {"a": 4.798, "c": 23.556}, "sites": [["Sc", "3a", 0, 0, 0], ["Sc", "3a", 0, 0, 0.1281], ["Sc", "3a", 0, 0, 0.51], ["Mn", "3a", 0, 0, 0.6317], ["Ni", "3a", 0, 0, 0.3166], ["Ni", "3a", 0, 0, 0.8167], ["Ni", "9b", 0.1672, 0.8328, 0.3997], ["Ni", "9b", 0.1675, 0.8325, 0.9006]], "relaxed_in": "r²SCAN", "starting_structure": "a calculated one from the Alexandria database"}, "values": {"magnetic_order": "ferromagnetic", "kind_of_order_is_decided_in_this_method": true, "net_moment_μB_per_formula_unit": 5.41, "magnetisation_T": 0.4, "site_moments_μB": {"Sc1": -0.09, "Sc2": -0.11, "Sc3": -0.07, "Mn": 4.03, "Ni1": 0.38, "Ni2": 0.18, "Ni3": 0.21, "Ni4": 0.29}, "spin_polarisation_at_fermi_level_percent": -46, "list_of_orders": [{"order": "parallel spins", "energy_meV_per_magnetic_atom": 0}, {"order": "spins opposed in none of the Mn–Mn pairs at 4.80 Å and half at 8.33 Å", "energy_meV_per_magnetic_atom": 8.0}, {"order": "spins opposed in none of the Mn–Mn pairs at 4.80 Å and all at 8.33 Å", "energy_meV_per_magnetic_atom": 18.4}, {"order": "spins opposed in 2/3 of the Mn–Mn pairs at 4.80 Å and 1/3 at 8.33 Å", "energy_meV_per_magnetic_atom": 74}]}, "ground_state": {"method": "r²SCAN", "program": "dft", "energy_above_hull_meV_per_atom": 0}, "notes_on_the_results": {"notes": ["By their coarse meshes of k-points, the list's energies can be several meV off.", "The polarisation is averaged over about 0.1 eV, and is negative since it favours the minority spin.", "This is the lowest state found from six collinear starts. The list's distances and energies, per Mn, are from rougher runs with fewer k-points, on the structure relaxed from parallel spins. With the two compared states relaxed and with the full k-points, the best other state of short period (spins opposed in none of the pairs at 4.80 Å and all at 8.33 Å) lies 19.1 meV per Mn higher. An order that turns over less often, as with two layers up and two down, or unevenly, as with one spin in four, lies closer to parallel spins, at +10.2 meV per Mn with the full k-points, but isn't counted as the best other state. The list leaves out further states, from +80 up."]}}